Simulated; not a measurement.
{"formula": "CsHgBr3", "space_group": "C2/c", "property": "orbital make-up of the electronic states", "method": {"name": "r²SCAN+rVV10, with Löwdin's projections of the states", "program": "our DFT code", "known_error": "In our tests on 61 crystals, our DFT code and VASP agreed within 0.05 eV on a centre and 1 point on a share nine times in ten, but another choice of orbitals often changes a share by 10 to 60% of itself, and typically moves a centre by 0.1 eV, or by 0.3 for an early metal's d and 0.7 for a metal's p."}, "notes": ["Our DFT code projects the states on free atoms' orbitals, made orthogonal by Löwdin's method, and our own script averages over energy, so counts and shares are approximate.", "A shell's centre is the mean energy of the middle 80% of its filled states, over all its element's atoms, and its marks are the means around their 10% and 90% points. Its count includes its share of the bonds, so a formally empty shell has one too.", "Energies are from the valence-band top, and states are counted down to −17 eV. A shell may have gaps between its marks, so its centre is a mean and needn't be a level. Weight in a distant band can pull a mark far out, and the centre too.", "The shares of the highest filled and the lowest empty state are means over any states that are degenerate with them. Those within 0.3 eV can differ, since a flatter band nearby can outweigh that state.", "The empty d shell of Cs isn't projected on, so the other atoms' shares take in part of that weight.", "These states are calculated without spin–orbit coupling, which would split Br 4p, Cs 5p and Hg 5d.", "The remaining notes are on the crystal's structure and ground state.", "The gap of a halide in r²SCAN+rVV10 is typically 25 to 35% too narrow, by our tests."], "caution": "Some of these results are doubtful; see the notes after them.", "structure": {"cell": {"a": 23.465, "b": 7.893, "c": 14.179, "beta": 124.77}, "sites": [["Cs", "4c", 0.25, 0.25, 0], ["Cs", "8f", 0.0898, 0.2244, 0.187], ["Hg", "4e", 0, 0.7445, 0.25], ["Hg", "8f", 0.1636, 0.2421, 0.5799], ["Br", "4d", 0.25, 0.25, 0.5], ["Br", "8f", 0.0762, 0.0188, 0.9334], ["Br", "8f", 0.0828, 0.4808, 0.4554], ["Br", "8f", 0.0927, 0.2975, 0.714], ["Br", "8f", 0.2458, 0.0562, 0.7526]], "relaxed_in": "r²SCAN+rVV10", "starting_structure": "a calculated one from the Materials Project"}, "values": {"filled_shells": {"Cs 5p": {"electrons_per_atom": 6.0, "centre_eV": -6.93, "lower_mark_eV": -7.0, "upper_mark_eV": -6.8}, "Hg 5d": {"electrons_per_atom": 9.9, "centre_eV": -5.84, "lower_mark_eV": -6.4, "upper_mark_eV": -4.6}, "Br 4p": {"electrons_per_atom": 5.6, "centre_eV": -1.45, "lower_mark_eV": -3.9, "upper_mark_eV": -0.6}}, "shares_within_0.3_eV_of_the_valence_band_top_percent": {"Br 4p": 84, "Hg 5d": 12, "the rest": 4}, "shares_within_0.3_eV_of_the_conduction_band_bottom_percent": {"Br 4p": 45, "Hg 5d": 5, "the rest": 49}, "shares_of_the_highest_filled_state_percent": {"Br 4p": 83, "Hg 5d": 13, "the rest": 4}, "shares_of_the_lowest_empty_state_percent": {"Br 4p": 47, "Hg 5d": 6, "the rest": 47}}, "ground_state": {"method": "r²SCAN+rVV10", "program": "our DFT code", "energy_above_hull_meV_per_atom": 0, "magnetic_order": "none"}, "notes_on_the_results": {"notes": ["The highest energy at which Cs 5p holds most of the states is −6.83 eV, and the next band begins 0.25 eV above that.", "The rest of the states lies in shells that aren't named, such as most elements' outer s, or in no orbital, as between the atoms. At the conduction-band bottom it is so large that the named shells are a poor description. Most metals' empty p shells aren't projected on, so their neighbours' counts and shares take in part of that weight."]}, "run_times": {"this_property": ["Our DFT code, r²SCAN+rVV10 single point with density of states (30 atoms, 4×4×4 k-mesh, 8×8×8 k-mesh for the density of states): 8.3 min on 16 vCPUs (AMD EPYC)."]}}